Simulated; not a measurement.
{"formula": "Rb2AsO3F", "space_group": "Pnma", "property": "electric field gradients and quadrupole couplings", "method": {"name": "r²SCAN", "program": "dft", "known_error": "In our tests on 74 crystals, 83 quadrupole couplings of various elements lay typically 10% from the measured ones, and within 25% four times in five, though small ones can be far off."}, "notes": ["The gradients are for atoms at rest. Vzz is the tensor's principal value of largest size. A coupling is the size of eQVzz/h, for the isotope's tabulated quadrupole moment Q (Stone, IAEA, INDC(NDS)-0833, 2021). A site's number counts its element's sites in the structure's order.", "The remaining notes are on the crystal's structure and ground state.", "The gap in r²SCAN is typically 20 to 30% too narrow, by our tests."], "values": {"sites": {"Rb1": {"Vzz_1e21_V_per_m2": -4.27, "asymmetry": 0.16, "isotope": "87Rb", "quadrupole_coupling_size_MHz": 13.8, "highest_NQR_line_MHz": 6.93}, "Rb2": {"Vzz_1e21_V_per_m2": 2.99, "asymmetry": 0.36, "isotope": "87Rb", "quadrupole_coupling_size_MHz": 9.64, "highest_NQR_line_MHz": 4.92}, "As": {"Vzz_1e21_V_per_m2": 23.5, "asymmetry": 0.03, "Vzz_axis": "towards a neighbouring F", "isotope": "75As", "quadrupole_coupling_size_MHz": 177, "highest_NQR_line_MHz": 88.3}, "O1": {"Vzz_1e21_V_per_m2": 13.1, "asymmetry": 0.17, "isotope": "17O", "quadrupole_coupling_size_MHz": 8.09, "highest_NQR_line_MHz": 2.41}, "O2": {"Vzz_1e21_V_per_m2": 12.9, "asymmetry": 0.15, "isotope": "17O", "quadrupole_coupling_size_MHz": 8.01, "highest_NQR_line_MHz": 2.39}, "F": {"Vzz_1e21_V_per_m2": 15.1, "asymmetry": 0.02}}}, "structure": {"cell": {"a": 8.129, "b": 6.338, "c": 10.723}, "sites": [["Rb", "4c", 0.0137, 0.25, 0.2177], ["Rb", "4c", 0.1784, 0.25, 0.5709], ["As", "4c", 0.2387, 0.25, 0.9096], ["O", "4c", 0.3259, 0.25, 0.0497], ["O", "8d", 0.2404, 0.5287, 0.3292], ["F", "4c", 0.0215, 0.25, 0.9457]], "relaxed_in": "r²SCAN", "starting_structure": "a guess, made by putting other elements into another crystal's structure, and relaxing or resizing it with learned potentials"}, "ground_state": {"method": "r²SCAN", "program": "dft", "energy_above_hull_meV_per_atom": 0, "magnetic_order": "none"}, "notes_on_the_results": {"notes": ["Among the atoms of As, Vzz lies along 2 different directions.", "By Löwdin's projections, As's p orbital along the axis of Vzz holds 0.68 electrons, and the two across it 0.68 each on average. These counts move charge from anions to cations, so they compare only between sites with like neighbours, and to about 0.03 electron. In our tests an imbalance of under 0.2 electron followed the gradient poorly."]}, "run_times": {"this_property": ["r²SCAN single point with electric field gradients (28 atoms, 72 k-points): 11 s on 16 vCPUs (Intel Xeon).", "r²SCAN single point (28 atoms, 72 k-points): 11 s on 16 vCPUs (AMD EPYC).", "Together these used 5.9 vCPU-minutes."]}}